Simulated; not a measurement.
{"formula": "Ca3Cu8Zn", "space_group": "R3m", "property": "plasma frequency and Fermi velocity", "method": {"name": "r²SCAN", "program": "The DFT code and BoltzTraP2 26.3.1", "known_error": "In our tests on 28 metals, its plasma frequencies missed the measured ones by 13% in the median and were mostly too high, most of all in the magnets Fe and FeSn, at 1.7 and 2.6 times the measured."}, "notes": ["BoltzTraP2 interpolated the bands from 2128 irreducible k-points. The sums over the Fermi surface are at 300 K, without spin–orbit coupling. The plasma frequency is Drude's, unscreened. All electrons are taken to have one mean free path λ, which isn't calculated. Correlations that make electrons heavier are left out."], "values": {"plasma_frequency_eV": 3.73, "rms_fermi_velocity_1e5_m_per_s": 4.3, "resistivity_times_mean_free_path_1e-16_ohm_m2": 17.1, "lowest_plasma_frequency_eV": 3.25, "highest_plasma_frequency_eV": 4.55, "resistivity_times_mean_free_path_along_best_axis_1e-16_ohm_m2": 12.6, "resistivity_times_mean_free_path_along_worst_axis_1e-16_ohm_m2": 20.9}, "structure": {"cell": {"a": 5.109, "c": 25.209}, "sites": [["Ca", "3a", 0, 0, 0], ["Ca", "3a", 0, 0, 0.1292], ["Ca", "3a", 0, 0, 0.5154], ["Cu", "3a", 0, 0, 0.3178], ["Cu", "3a", 0, 0, 0.8186], ["Cu", "9b", 0.168, 0.832, 0.3995], ["Cu", "9b", 0.1688, 0.8312, 0.9036], ["Zn", "3a", 0, 0, 0.6369]], "relaxed_in": "r²SCAN", "starting_structure": "a calculated one from the Alexandria database"}, "ground_state": {"method": "r²SCAN", "program": "dft", "energy_above_hull_meV_per_atom": 69, "magnetic_order": "none"}, "notes_on_the_results": {"notes": ["The plasma frequency is 3.25 eV in the ab plane and 4.55 along c, with a root mean square of 3.73. On their own k-mesh, these sums have 0.46 states per eV and atom at the Fermi level.", "The resistivity times λ is 20.9 × 10⁻¹⁶ Ω m² in the ab plane and 12.6 along c, with a harmonic mean of 17.1."]}, "run_times": {"this_property": ["r²SCAN single point with band energies (12 atoms, 256 k-points, bands at 58 k-points): 52 s on 4 vCPUs (Intel Xeon).", "r²SCAN single point with band energies, 10 runs (12 atoms, 256 k-points): from 11 s (bands at 132 k-points) to 80 s (bands at 320 k-points) on 16 vCPUs, summing to 8.7 min.", "BoltzTraP2, band interpolation and Boltzmann transport, 5 runs (12 atoms, 7 bands): from 5 s (58 irreducible k-points) to 34 s (2,128 irreducible k-points) on 4 vCPUs (AMD EPYC), summing to 60 s.", "Together these used 2.4 vCPU-hours."]}}